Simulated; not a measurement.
{"formula": "BaSrLaBiO6", "space_group": "Pc", "property": "elastic stiffness", "method": {"name": "r²SCAN, from the stresses under strains of about 1% with the atoms relaxed, at 0 K", "program": "dft", "known_error": "In our tests of r²SCAN on semiconductors and insulators without moments, the bulk modulus was typically 6% from the measured one (167 crystals), and the shear modulus 4%, mostly too high (57)."}, "notes": ["The constants are the independent ones, in Voigt's notation, with x along a and y in the plane of a and b.", "The first three moduli are a polycrystal's, as Hill's means of Reuss's and Voigt's bounds, and they give the sound speeds and the Debye temperature. The hydrostatic bulk modulus is a single crystal's, in the limit of zero pressure. The minimum conductivity is Cahill's estimate of what vibrations alone would carry in the same solid fully disordered, at high temperature, and isn't the crystal's.", "An elastically stable crystal can still have unstable vibrations.", "The values leave out spin–orbit coupling.", "The remaining notes are on the crystal's structure and ground state.", "The gap in r²SCAN is typically 20 to 30% too narrow, by our tests."], "values": {"bulk_modulus_GPa": 108, "shear_modulus_GPa": 44.2, "young_modulus_GPa": 117, "poisson_ratio": 0.32, "elastically_stable": true, "elastic_constants_GPa": {"C11": 167, "C12": 92.4, "C13": 72.7, "C22": 178, "C23": 66.9, "C33": 164, "C44": 48.7, "C55": 37.4, "C66": 50.5, "C15": -7.9, "C25": 11.7, "C35": -13.6, "C46": 6.6}, "density_g_per_cm3": 6.77, "hydrostatic_bulk_modulus_GPa": 107, "bulk_modulus_bounds_GPa": [107, 108], "shear_modulus_bounds_GPa": [42.5, 45.8], "universal_anisotropy_index": 0.41, "bulk_over_shear_modulus": 2.44, "young_moduli_along_x_y_z_GPa": [106, 113, 122], "linear_compressibilities_along_x_y_z_per_TPa": [2.96, 2.56, 3.83], "longitudinal_sound_speed_km_per_s": 4.96, "transverse_sound_speed_km_per_s": 2.55, "mean_sound_speed_km_per_s": 2.86, "debye_temperature_K": 335, "minimum_lattice_thermal_conductivity_W_per_m_K": 0.87}, "structure": {"cell": {"a": 6.045, "b": 6.257, "c": 10.532, "beta": 124.62}, "sites": [["Ba", "2a", 0, 0.2166, 0], ["Sr", "2a", 0.2602, 0.2383, 0.7494], ["La", "2a", 0.5291, 0.3094, 0.4981], ["Bi", "2a", 0.7621, 0.2486, 0.2526], ["O", "2a", 0.1256, 0.2111, 0.4774], ["O", "2a", 0.4427, 0.3119, 0.0219], ["O", "2a", 0.5385, 0.0762, 0.3159], ["O", "2a", 0.6251, 0.4918, 0.8207], ["O", "2a", 0.8494, 0.0417, 0.6842], ["O", "2a", 0.9787, 0.456, 0.2049]], "relaxed_in": "r²SCAN", "starting_structure": "a calculated one from the Alexandria database"}, "ground_state": {"method": "r²SCAN", "program": "dft", "energy_above_hull_meV_per_atom": 24, "magnetic_order": "none"}, "notes_on_the_results": {"notes": ["The remaining notes are on the crystal's structure and ground state.", "Another structure of this formula, one from the Materials Project in space group P-1, lies 13 meV per atom below the crystal."]}, "run_times": {"this_property": ["r²SCAN relaxation in a fixed cell for the elastic constants, 9 runs (20 atoms, 60 k-points): from 12 s (4 steps) to 59 s (6 steps) on 16 vCPUs, summing to 5.0 min."]}}